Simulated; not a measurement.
{"formula": "Er4Si2O7S3", "space_group": "I4_1/amd", "property": "relaxed structure and formation energy", "method": {"name": "r²SCAN", "program": "our DFT code", "known_error": "On compounds of trivalent lanthanides with 4f in the core in our tests, it missed measured volumes by 1.5% and five formation enthalpies by 0.1 eV per atom on average. Its competing phases and elements may have used any of our builds. Put on one zero, their energies agreed within 0.13 meV per atom in nine of ten, but about one magnetic run in fifty ended in another state."}, "notes": ["A learned potential took the relaxation's first steps, and DFT finished it. No distortion of lower symmetry was looked for, except any that an order of spins or orbitals brings, so the crystal may be unstable against one.", "The hull is built from a list of measured and predicted phases of these elements, in the same method. Most of those were relaxed by a learned potential and then loosely by DFT, which in a few left the potential's cell as it was.", "A label such as Er1 counts that element's sites, in the structure's order.", "Our list of phases has no other structure of this formula, so none was compared.", "Er is calculated as trivalent, with its 4f electrons held in the core, so their moment and levels are left out. Its PAW file is pslibrary's, regenerated with an added f projector that was set by agreement with VASP.", "Holding 4f in the core leaves false steps in formation energy from one lanthanide to the next. In our tests against measurement, and relative to La₂O₃, the sesquioxides in plain r²SCAN are bound too weakly by 0.4 eV for each Pr, 0.25 for Nd and 0.1 for Sm, and too strongly by up to 0.1 for Tb to Er and 0.2 for Tm. Gd's and Lu's, with 4f in the valence, are 0.15 and 0.2 too weak on that scale. The steps are smaller in alloys. The energy above the hull mostly cancels these steps. A frozen 4f shell overstates the lanthanides' contraction. In our r²SCAN tests against measured cells, insulators' volumes were typically 2% too large with Pr or Nd and 1 to 2% too small with Dy to Tm, against 0.5% too large with Y, La or Lu.", "The gap in r²SCAN is usually too narrow, but the 4f levels that are left out, above all Pr's and Tb's, can really lie inside a wide gap, and make the real one narrower still."], "structure": {"origin_choice": 2, "cell": {"a": 11.568, "c": 13.473}, "sites": [["Er", "16g", 0.1723, 0.4223, 0.875], ["Er", "16h", 0, 0.0136, 0.3404], ["Si", "16h", 0, 0.1245, 0.0957], ["O", "8e", 0, 0.25, 0.1491], ["O", "16h", 0, 0.016, 0.1736], ["O", "32i", 0.1239, 0.1087, 0.041], ["S", "4a", 0, 0.75, 0.125], ["S", "4b", 0, 0.25, 0.375], ["S", "16f", 0.3542, 0, 0]], "relaxed_in": "r²SCAN", "before_relaxation": {"source": "a measured one from the Crystallography Open Database", "space_group": "I4_1/amd", "origin_choice": 2, "cell": {"a": 11.617, "c": 13.486}, "sites": [["Er", "16g", 0.1765, 0.4265, 0.875], ["Er", "16h", 0, 0.0156, 0.3397], ["Si", "16h", 0, 0.1252, 0.0948], ["O", "8e", 0, 0.25, 0.1466], ["O", "16h", 0, 0.017, 0.1708], ["O", "32i", 0.1227, 0.1107, 0.0383], ["S", "4a", 0, 0.75, 0.125], ["S", "4b", 0, 0.25, 0.375], ["S", "16f", 0.3539, 0, 0]]}}, "values": {"formation_energy_eV_per_atom": -3.186, "energy_above_hull_meV_per_atom": 4, "band_gap_eV": 3.08, "gap_is_direct": true, "least_direct_gap_eV": 3.08, "density_g_per_cm3": 6.88, "volume_Å3_per_atom": 14.08, "magnetic_order_without_4f_moments": "none", "dimensions_of_bonding": 3, "is_polar": false, "nearest_neighbours_Å": {"Si–O": 1.62, "Er–O": 2.25, "Er–S": 2.74}, "neighbours": {"Er1": "6 O (2 at 2.33, 2 at 2.36 and 2 at 2.50 Å) and 3 S (1 at 2.82 and 2 at 2.84 Å)", "Er2": "3 O (1 at 2.25 and 2 at 2.39 Å) and 5 S (2 at 2.74, 1 at 2.77 and 2 at 3.31 Å) [1 more O at 3.15 Å]", "Si": "4 O (3 at 1.62 and 1 at 1.64 Å) [SiO₄ tetrahedron, angles 102 to 124°]", "O1": "2 Si at 1.62 Å (127° apart)", "O2 and O3": "1 Si at 1.62 to 1.64 Å and 3 Er at 2.25 to 2.50 Å", "S1": "4 Er at 2.82 Å", "S2": "4 Er at 2.77 Å", "S3": "6 Er (2 at 2.74, 2 at 2.84 and 2 at 3.31 Å)"}, "shortest_distances_of_other_pairs_Å": {"Si–Si": 2.9, "Er–Si": 3.1, "Er–Er": 3.68}, "lowest_mixture_of_other_formulas": [{"formula": "Er2Si2O7", "space_group": "C2/m", "share_of_atoms": 0.688, "formation_energy_eV_per_atom": -3.546, "structure_is_from": "the Materials Project"}, {"formula": "Er2S3", "space_group": "Ia-3", "share_of_atoms": 0.312, "formation_energy_eV_per_atom": -2.407, "structure_is_by_analogy": true}], "energy_above_that_mixture_meV_per_atom": 4}, "measured": ["Measured at an unlisted temperature: a = 11.617 Å and c = 13.486 Å (Zeitschrift für Naturforschung B 57, 1427, 2002; COD 7222523). The relaxed volume is 0.9% smaller. In the measured cell, the relaxed fractional coordinates put every atom within 0.07 Å of its measured place.", "Measured: density 6.813 g/cm³ (tetragonal, from X-ray lattice parameters).", "Measured: volume 14.22 Å³/atom (diffraction)."], "notes_on_the_results": {"notes": ["Through its 6 O and 3 S, Er1 shares faces with 6 Er, edges with 2 Er and 2 Si, and corners with 3 Er and 2 Si. Through its 3 O and 5 S, Er2 shares faces with 6 Er, an edge with 1 Er, and corners with 9 Er and 3 Si. Through its 4 O, Si shares edges with 2 Er, and corners with 5 Er and 1 Si (Si–O–Si 127°).", "The formation energy is relative to hcp Er (taken without spin, though weak 5d moments would lower that metal by about 20 meV per atom in r²SCAN with 4f frozen), diamond Si, O₂ molecules and orthorhombic S₈.", "The Er₂S₃ in the mixture lies 11 meV per atom below a measured form, which is in space group P2_1/m (COD 1526828).", "The relaxed crystal is itself among the listed phases, one from the Materials Project, and the Materials Project or the COD lists a sample in its space group.", "No moments survive from a start with parallel spins.", "The band gap is direct, at Γ."]}, "run_times": {"relaxation_and_ground_state": ["The learned potential PET-OMat, first guess at the structure, which DFT may not use (64 atoms): 9 s on 4 vCPUs (Intel Xeon).", "Our DFT code, r²SCAN single point, 2 runs (64 atoms): 20 s (75 k-points) and 21 s (16 k-points, spin-polarised) on 16 vCPUs (AMD EPYC).", "Our DFT code, r²SCAN relaxation (64 atoms, 16 k-points, 5 steps): 19 s on 16 vCPUs (AMD EPYC).", "Our DFT code, r²SCAN single point with band energies, 2 runs (64 atoms, 16 k-points): 13 s (bands at 3 k-points) and 32 s (bands at 32 k-points) on 16 vCPUs (AMD EPYC).", "Together these used 29 vCPU-minutes."]}}